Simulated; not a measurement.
{"molecule": "MnCp2", "what": "The cross section and rate for the ionisation of bis(cyclopentadienyl)manganese by electrons, with its polarisability, in the gas", "formula": "C10H10Mn", "ligands": {"Cp": "cyclopentadienyl"}, "about": "Each species is calculated as one molecule in vacuum, in its lowest form found. Molecules are chosen to fill series, and some have never been made.", "series": ["The ions of MCp2, in the gas", "The ions of MnCpX, in the gas", "The ions of MnX2, in the gas", "The ions of MnCp₂₋ₙFₙ, in the gas", "The ions of MnCp₂₋ₙ(OH)ₙ, in the gas"], "method": {"structure": "The lowest form found of the neutral, a doublet, from starts that the learned potential OrbMol-v2 proposed. It was relaxed in ωB97X-D3(BJ), in PySCF.", "cross_section": "The binary-encounter-Bethe (BEB) model of Kim and Rudd (Phys. Rev. A 50, 3954), a formula with no fitted constant, on the binding and kinetic energies of Hartree–Fock orbitals from PySCF 2.15.1. Those are in def2-TZVP. The level with the largest share (89%) of the orbital that ωB97X-D3(BJ)'s ion lacks is moved to ωB97M-V's vertical ionisation energy, as is any that lies above that, and the others keep Hartree–Fock's energies, which are often too deep. The rates depend strongly on those levels, so they're rougher than the peak. It's the total over all the ions that a collision gives, but leaves out excitation followed by autoionisation. Orbitals of like energies are listed together. Atoms beyond Ne have that basis uncontracted, and SBKJC core potentials, after Huo and Kim (Chem. Phys. Lett. 319, 576). Ionisation from those cores is left out.", "on_G₀W₀'s_levels": "The same sum, on ωB97X-D3(BJ)'s orbitals in that basis, with their binding energies from PySCF's G₀W₀ (density-fitted, by analytic continuation), and with no level moved. Each estimates a band of the photoelectron spectrum, without spin–orbit coupling, though beyond about 20 eV a real band often breaks up into satellites. Levels that DFT puts deeper than 40 eV only keep DFT's energies, and are marked so. A level's make-up is Löwdin's, in the free atoms' orbitals. Each spin has levels of its own, which only roughly stand for the ion's multiplets.", "dipole_and_polarisability": "ωB97M-V without its VV10 term, in PySCF, with all electrons in x2c-TZVPPall and diffuse functions. The polarisability is the electronic part alone, from the dipole in small static fields."}, "checks_against_measurements": ["On 1 measured peak cross section of a transition metal's compound, BEB on Hartree–Fock's levels is off by 0.30 Å² (2.0%), but that is too few to judge. BEB on G₀W₀'s levels is off by 9.7%.", "The rates, and the cross sections away from the peak, aren't checked.", "On 23 measured first photoelectron bands of transition metals' compounds (mostly closed shells), G₀W₀ is off by a mean of 0.25 eV (2.6%) and at most 0.7 eV, which passes the limit of 5% that was set beforehand. Their deeper levels aren't checked.", "On 16 measured polarisabilities (of hydrides, halides, three metallocenes and OsO4), ωB97M-V is off by a mean of 0.31 Å³ (3.6%), which passes the limit of 6% that was set beforehand, as do its trends. It had no case like this one, so this counts as unchecked."], "doubts": ["Some of these results are doubtful; see the notes after them."], "vertical_ionisation_energy_eV": {"ωB97M-V": 6.27, "PBE0-D3(BJ)": 5.9, "r²SCAN-D4": 5.8, "B2GP-PLYP-D3(BJ)": 5.78}, "Hartree–Fock_orbitals_[binding_eV,kinetic_eV,electrons]": [[8.9, 47.0, 3], [9.1, 28.7, 2], [9.3, 29.0, 2], [9.3, 41.9, 1], [11.1, 135.4, 1], [11.4, 146.4, 1, "moved to the ionisation energy"], [11.9, 141.1, 1], [12.5, 146.5, 2], [13.7, 28.7, 2], [14.2, 37.0, 7], [14.4, 51.3, 1], [15.0, 34.3, 8], [15.3, 28.2, 1], [15.5, 34.0, 1], [19.0, 26.4, 2], [19.5, 30.7, 2], [20.1, 36.1, 8], [26.1, 41.5, 8], [31.9, 38.8, 4], [64.2, 93.0, 2], [66.7, 92.8, 2], [68.4, 93.7, 2], [102.9, 50.8, 1], [105.4, 50.9, 1], [305.5, 435.9, 20]], "BEB_cross_section_Å²": {"8 eV": 0.101, "10 eV": 0.764, "12 eV": 2.14, "15 eV": 4.29, "20 eV": 9.14, "30 eV": 16.6, "50 eV": 23.1, "70 eV": 24.6, "100 eV": 24.2, "200 eV": 19.6, "500 eV": 11.8, "1000 eV": 7.22}, "its_peak": {"eV": 77, "Å²": 24.7}, "BEB_rate_coefficient_for_Maxwellian_electrons_m³_per_s": {"kT = 2 eV": {"value": 1.1e-15, "with_the_methods'_highest_and_lowest_ionisation_energies": [1.1e-15, 1.2e-15]}, "kT = 3 eV": {"value": 6.8e-15, "with_the_methods'_highest_and_lowest_ionisation_energies": [6.8e-15, 7e-15]}, "kT = 5 eV": {"value": 3.7e-14, "with_the_methods'_highest_and_lowest_ionisation_energies": [3.7e-14, 3.7e-14]}, "kT = 10 eV": {"value": 1.7e-13, "with_the_methods'_highest_and_lowest_ionisation_energies": [1.7e-13, 1.8e-13]}}, "on_G₀W₀'s_levels": {"G₀W₀_levels_[binding_eV,kinetic_eV,electrons,make-up]": [[6.5, 141.9, 2, "88% Mn 3d"], [6.9, 141.2, 1, "88% Mn 3d"], [7.2, 151.3, 1, "89% Mn 3d"], [7.5, 150.6, 1, "91% Mn 3d"], [8.9, 30.6, 4, "98% C 2p"], [9.2, 52.0, 4, "75% C 2p, 22% Mn 3d"], [12.4, 29.9, 2, "94% C 2p"], [13.0, 37.4, 8, "78% C 2p"], [13.7, 26.7, 2, "88% C 2p"], [13.7, 35.7, 8, "69% C 2p, 26% H 1s"], [17.4, 27.6, 4, "55% C 2p, 29% H 1s"], [17.9, 36.8, 8, "48% C 2p, 25% C 2s"], [22.4, 42.6, 8, "55% C 2s, 30% C 2p"], [26.9, 39.6, 4, "62% C 2s, 25% C 2p"], [55.9, 92.8, 2, "99% Mn 3p", "DFT's"], [57.5, 92.8, 4, "99% Mn 3p", "DFT's"], [89.6, 50.6, 2, "96% Mn 3s", "DFT's"], [279.7, 435.4, 20, "99% C 1s", "DFT's"]], "BEB_cross_section_Å²": {"8 eV": 0.275, "10 eV": 1.35, "12 eV": 2.99, "15 eV": 6.21, "20 eV": 12.2, "30 eV": 20.8, "50 eV": 27.8, "70 eV": 29.3, "100 eV": 28.6, "200 eV": 22.9, "500 eV": 13.7, "1000 eV": 8.39}, "its_peak": {"eV": 74, "Å²": 29.3}, "BEB_rate_coefficient_for_Maxwellian_electrons_m³_per_s": {"kT = 2 eV": 1.7e-15, "kT = 3 eV": 9.7e-15, "kT = 5 eV": 4.9e-14, "kT = 10 eV": 2.2e-13}, "agreement": "Its first level, at 6.45 eV, is 3% above ωB97M-V's vertical ionisation energy. Its peak is 19% above that on Hartree–Fock's levels, and its rate at kT = 3 eV is 43% above theirs."}, "in_ωB97M-V": {"dipole_moment_D": 0.0, "mean_polarisability_Å³": 18.4}, "atoms_in_ωB97X-D3(BJ)_Å": "Mn 0.000 0.000 0.000; C -0.131 1.998 -0.816; C -1.161 1.172 -1.339; C -0.546 0.073 -2.014; C 0.871 0.229 -1.897; C 1.119 1.420 -1.156; H -0.275 2.894 -0.212; H -2.232 1.344 -1.232; H -1.065 -0.728 -2.539; H 1.629 -0.437 -2.310; H 2.098 1.805 -0.868; C -0.870 -0.227 1.897; C 0.547 -0.072 2.013; C 1.160 -1.172 1.339; C 0.129 -1.998 0.817; C -1.120 -1.419 1.157; H -1.627 0.440 2.310; H 1.067 0.729 2.538; H 2.231 -1.345 1.232; H 0.272 -2.895 0.214; H -2.099 -1.802 0.871", "notes_on_the_results": {"doubts": ["ωB97M-V's vertical ionisation energy is 0.64 eV (9%) below the measured value that our check had for this molecule. Either may be at fault.", "ωB97M-V lies 0.36 eV outside the other functionals' range for the vertical ionisation energy, so the main value is unsure. In smaller compounds of transition metals where it did so, CCSD(T) usually lay towards the others.", "The methods disagree on the spin of MnCp2: the sextet is lower in PBE0-D3(BJ) and B2GP-PLYP-D3(BJ), by up to 0.29 eV. The relaxed MnCp2 is taken as the doublet in every method."]}, "run_times": ["ωB97X-D3(BJ) relaxations of a neutral species, with its vibrations, and its single points in four functionals and with spin–orbit coupling, and its ions at that structure, its Hartree–Fock orbitals and its dipole in small fields, in PySCF (21 atoms): 2,319 s on 16 vCPUs (AMD EPYC).", "ωB97X-D3(BJ) single points of a neutral and its cation, with the neutral's Hartree–Fock orbitals and G0W0 levels, in PySCF (21 atoms): 572 s on 16 vCPUs (Intel Xeon)."]}